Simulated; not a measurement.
{"formula": "BiCrTaO6", "space_group": "Cmm2", "property": "magnetic ground state among collinear orders", "method": {"name": "r²SCAN+U (U = 1 eV on Cr)", "program": "dft", "known_error": "On oxides and halides with a U in our tests, it told rightly whether a magnet has a net moment or is an antiferromagnet in 158 of 184, missed measured ordered moments by 0.3 μB on average, and gave an order to 10 of 11 that really have none. Its competing phases and elements may have used any of our builds. Put on one zero, their energies agreed within 0.13 meV per atom in nine of ten, but about one magnetic run in fifty ended in another state."}, "notes": ["The moments are spins alone, and a site's is that within a sphere whose radius is about 0.4 of its atom's shortest bond.", "A label such as Cr1 counts that element's sites, in the structure's order.", "The values with spin–orbit coupling rest on a further run, with no atom moved and the spins started along c. All the others leave it out.", "In our tests on oxides, the gap in r²SCAN with a U missed measured ones by 0.5 eV on average, and was about as often too wide as too narrow."], "caution": "Some of these results are doubtful; see the notes after them.", "values": {"magnetic_order": "ferrimagnetic", "kind_of_order_is_decided_in_this_method": true, "net_moment_μB_per_formula_unit": 0.0, "site_moments_μB": {"Cr1": 2.4, "Cr2": -2.42}, "with_spin_orbit": {"sizes_of_spin_moments_μB": {"Cr": 2.41}}, "without_it_on_the_same_k_points": {"sizes_of_spin_moments_μB": {"Cr": 2.41}}, "list_of_orders_from_another_structure_or_filling": [{"order": "spins opposed in half of the Cr–Cr pairs at 4.79 Å and half at 5.86 Å", "energy_meV_per_magnetic_atom": -22}, {"order": "parallel spins", "energy_meV_per_magnetic_atom": 0}, {"order": "spins opposed in all of the Cr–Cr pairs at 4.79 Å and half at 5.86 Å", "energy_meV_per_magnetic_atom": 6.1}, {"order": "spins opposed in none of the Cr–Cr pairs at 4.79 Å and half at 5.86 Å", "energy_meV_per_magnetic_atom": 7.2}, {"order": "the ground state's order (spins opposed in none of the Cr–Cr pairs at 4.79 Å and all at 5.86 Å)", "energy_meV_per_magnetic_atom": 20}]}, "structure": {"cell": {"a": 6.702, "b": 6.844, "c": 9.562}, "sites": [["Bi", "2a", 0, 0, 0], ["Bi", "2b", 0, 0.5, 0.4881], ["Cr", "2a", 0, 0, 0.3296], ["Cr", "2b", 0, 0.5, 0.8193], ["Ta", "2a", 0, 0, 0.662], ["Ta", "2b", 0, 0.5, 0.1543], ["O", "4d", 0.1842, 0, 0.4915], ["O", "4d", 0.2078, 0, 0.7959], ["O", "4d", 0.2097, 0, 0.1836], ["O", "4e", 0, 0.2967, 0.3193], ["O", "4e", 0, 0.3011, 0.661], ["O", "4e", 0, 0.3279, 0.9924]], "relaxed_in": "r²SCAN+U (U = 1 eV on Cr)", "starting_structure": "a calculated one from the Alexandria database"}, "ground_state": {"method": "r²SCAN+U", "program": "dft", "energy_above_hull_meV_per_atom": 124}, "notes_on_the_results": {"notes": ["By their coarse meshes of k-points, the list's energies can be several meV off.", "The runs in the list of orders had another structure, spin state or filling of the orbitals than the ground state, so their energies don't measure the coupling of its spins.", "The crystal's relaxation began in space group P4_2nm with 18 atoms in the primitive cell, and didn't keep that symmetry.", "Its opposed Cr moments are equal, as in an antiferromagnet, and it counts as ferrimagnetic only because no symmetry relates their sites. Spins are parallel out to 4.79 Å, and opposed in all of the Cr1–Cr2 pairs at 5.76 Å and in all at 5.80 Å.", "This is the lowest state found from eight collinear starts. The list's distances and energies, per Cr, are from rougher runs with fewer k-points, on the structure to which parallel spins first relaxed. With the two compared states relaxed and with the full k-points, this state lies 6.3 meV per Cr below parallel spins. The order that is lowest in the list was relaxed too, and ended clearly higher. The list leaves out further states, from +13.9 up.", "This order ends lower than in the list, after a relaxation that strains the crystal by up to 1.1% and shifts atoms by up to 0.15 Å.", "Parallel spins gain 42 meV per Cr by a distortion that changes the crystal's symmetry, to which an opposed order led, and the comparison allows for that.", "The electrons with a U may settle in several states, and this is the lowest that a search found in this cell."]}}